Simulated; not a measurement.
{"formula": "Y5CoRh4", "space_group": "P4/mmm", "property": "magnetocrystalline anisotropy and orbital moments", "method": {"name": "r²SCAN with spin–orbit coupling, in the projected form, by second variation, summed by tetrahedra", "program": "dft", "known_error": "On 20 ferromagnetic metals in our tests, given their measured structures and orders, it had the measured easy direction for 16 and the anisotropy constant within a factor of two for 10, but another order can reverse its sign. r²SCAN has no unique form for spins that can tilt. On 60 random magnets with small cells, in the DFT code but with smearing, older PAW data and coarser k-meshes, the spin–orbit part in its multicollinear form, which we trust less, differed from the projected form's by a median of 21%, and had the other sign for 6. In the projected form, second variation came within 10% of self-consistent runs for 56 of the 58 of those that had both."}, "notes": ["The anisotropy is for 0 K, and includes the dipolar energy. We haven't tested the orbital moments against measurements.", "An element's sites are numbered as they come in the structure.", "The remaining notes are on the crystal's structure and ground state.", "r²SCAN puts the magnetic metals Cr, Fe and Co too low in energy beside many of their compounds, so one that has been made can seem unstable, most of all where that element is among its competing phases.", "r²SCAN can give a metal moments that are too large, or that the real one lacks, and can choose the wrong order."], "values": {"anisotropy_constant_MJ_per_m3": -0.044, "anisotropy_energy_meV_per_magnetic_atom": -0.054, "easy_plane_at_right_angles_to": "c", "direction_is_clear_of_the_k_point_error": true, "orbital_moments_μB": {"spins along c": {"Y1": -0.003, "Y3": -0.008, "Co": 0.054, "Rh1": 0.003, "Rh2": 0.013}, "spins along a": {"Y1": -0.001, "Y3": -0.006, "Co": 0.057, "Rh1": 0.009, "Rh2": -0.001}}}, "structure": {"cell": {"a": 3.409, "c": 17.108}, "sites": [["Y", "1a", 0, 0, 0], ["Y", "2g", 0, 0, 0.2008], ["Y", "2g", 0, 0, 0.401], ["Co", "1d", 0.5, 0.5, 0.5], ["Rh", "2h", 0.5, 0.5, 0.1004], ["Rh", "2h", 0.5, 0.5, 0.3]], "relaxed_in": "r²SCAN", "starting_structure": "a calculated one from the Alexandria database"}, "ground_state": {"method": "r²SCAN", "program": "dft", "energy_above_hull_meV_per_atom": 17, "magnetic_order": "ferromagnetic"}, "notes_on_the_results": {"notes": ["Spin–orbit coupling is added to the collinear state by second variation. In r²SCAN the spin moments within atomic spheres are Y3 −0.15, Co 1.50, Rh1 0.08, Rh2 −0.04 μB.", "The spins lie in the plane at right angles to c. Along c they cost 0.054 meV per magnetic atom more, so K = −0.044 MJ/m³, to within about 0.011 from the k-points and how they are summed.", "In meV per magnetic atom, the energy along a less that along c is made of −0.050 from spin–orbit coupling in second variation with smearing, +0.001 from removing the smearing and −0.005 from the dipolar fields between the atoms (without a sample's shape). Half the change in each element's spin–orbit energy is Y +0.000, Co −0.047, Rh −0.004. That splits what two elements cause together equally between them, and would add up to the first part if second order were exact.", "Orbital moments are means over a site's atoms, projected on orthogonalised (Löwdin) atomic orbitals, in second variation, and positive where parallel to the atom's spin.", "The dipolar part is summed over the spin density of the run without spin–orbit coupling. It leaves out each atom's field on itself, taking an atom to be all the points that lie nearest to it. With touching spheres as the atoms, it would be −0.004 meV per magnetic atom, in place of −0.005.", "In its projected form, r²SCAN sees the spin density only along the direction that is being tested, so a tilt of the spins away from that direction has no exchange field.", "The finest k-mesh has 2,904 points. The directions' energies are summed on it by tetrahedra, which have no smearing but converge more slowly with the k-mesh. The density, the spin and orbital moments and the elements' shares have a Gaussian smearing of 0.1 eV. The PAW data and the cutoff, of 561 eV, are the defaults of the DFT code."]}, "run_times": {"this_property": ["r²SCAN single point (10 atoms, 363 k-points, spin-polarised): 46 s on 4 vCPUs (Intel Xeon).", "NumPy and SciPy, dipolar sum over the spin density: 7 s on 4 vCPUs (Intel Xeon).", "r²SCAN single point with force-theorem magnetic anisotropy, continued from the converged state (10 atoms, 363 k-points, 2,904-point k-mesh for the non-self-consistent bands, spin-polarised): 5.8 min on 4 vCPUs (Intel Xeon).", "Together these used 27 vCPU-minutes."]}}